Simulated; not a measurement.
{"formula": "LiMnUS4", "space_group": "Imma", "property": "band gap", "method": {"name": "HSE06, without phonons or spin–orbit coupling", "program": "dft", "known_error": "We have no test on such magnets, and in our tests on four magnetic dioxides of actinides HSE06 missed the measured gap by 0.3 eV on average."}, "notes": ["The least direct gap is taken within one spin.", "HSE06 can hold up moments and open a false gap in a compound that is really a metal, as many with one d electron or a mixed valence are.", "HSE06 with spin–orbit coupling isn't set up here for magnets.", "Spin–orbit coupling, which is left out, splits a partly filled f shell, and may change this gap markedly.", "Coordinates of k are in the reciprocal axes of the conventional cell.", "The remaining notes are on the crystal's structure and ground state.", "A partly filled 5f shell has several states in r²SCAN, and a calculation can end in one that is up to 0.1 eV per atom above the lowest, with another gap and another ranking of the magnetic orders.", "The ground state's moments on uranium are the spins alone, without the orbital moments that spin–orbit coupling brings. The real moments on uranium, and their order, may be quite different, or they may vanish.", "r²SCAN puts the filled 5f levels of uranium too high and the empty ones too low, which can close a gap, and then makes its magnetic order unreliable.", "r²SCAN can give a metal moments that are too large, or that the real one lacks, and can choose the wrong order."], "caution": "The crystal's structure or ground state is in some doubt; see the notes after the results.", "structure": {"cell": {"a": 7.487, "b": 8.1, "c": 10.174}, "sites": [["Li", "4e", 0, 0.25, 0.6526], ["Mn", "4c", 0.25, 0.25, 0.25], ["U", "4a", 0, 0, 0], ["S", "8h", 0, 0.0333, 0.2512], ["S", "8i", 0.2323, 0.25, 0.9938]], "relaxed_in": "r²SCAN", "starting_structure": "a calculated one from the Alexandria database"}, "values": {"band_gap_eV": 1.03, "gap_type": "indirect, but nearly direct", "valence_top_at": "Γ", "conduction_bottom_at": "zone-boundary point k = (0.5, 0, 0.5)", "least_direct_gap_eV": 1.04, "least_direct_gap_at": "Γ", "band_gap_with_spin_orbit_eV": null}, "ground_state": {"method": "r²SCAN", "program": "dft", "energy_above_hull_meV_per_atom": 26, "band_gap_eV": 0.0, "band_gap_with_spin_orbit_eV": 0.0, "magnetic_order": "ferromagnetic", "kind_of_order_is_decided_in_this_method": false}, "notes_on_the_results": {"notes": ["Both edges belong to the majority spin.", "The structure was relaxed as a metal's, since r²SCAN leaves it no gap.", "The remaining notes are on the crystal's structure and ground state.", "The magnetic order is undecided, since the lowest states are too close to rank with confidence.", "The gap depends on the order: in r²SCAN and on the same k-points, another state, with opposed spins and no net moment, has a gap of 0.29 eV.", "The ground state's bands, in r²SCAN, touch or overlap only slightly, and that functional can close a real gap.", "Spin–orbit coupling takes the ground state's density of states at the Fermi level from 0.12 to 0.26 per eV per atom."]}, "run_times": {"this_property": ["HSE06 single point with band energies (14 atoms, 4×4×4 k-mesh, bands at 3 k-points, spin-polarised): 7.3 min on 16 vCPUs (Intel Xeon).", "HSE06 single point with band energies (14 atoms, 4×4×4 k-mesh, bands at 3 k-points, spin-polarised): 5.5 min on 32 vCPUs (Intel Xeon).", "PBEsol+U single point, 2 runs (14 atoms, 2×2×2 k-mesh, spin-polarised): 18 to 32 s each on 4 vCPUs (Intel Xeon).", "PBEsol+U search for the lowest filling of the orbitals (14 atoms, 2×2×2 k-mesh, spin-polarised, light settings): 29 s on 4 vCPUs (Intel Xeon).", "Together these used 4.9 vCPU-hours."]}}